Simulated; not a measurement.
{"formula": "AgMg2GaS4", "space_group": "I-42m", "property": "piezoelectric response", "method": {"name": "r²SCAN, from the Berry phases and stresses of strained cells, the Born charges and the vibrations at Γ, at 0 K", "program": "dft", "known_error": "In our tests of r²SCAN on three crystals like wurtzite, d₃₃ was 2 to 20% from the measured one, and a soft crystal's coefficients, or those whose electrons' and atoms' parts largely cancel, can be much further off."}, "notes": ["The coefficients are the independent ones of one domain, in Voigt's notation, with x along a and y in the plane of a and b. e is for a held strain, and d for a free crystal.", "The remaining notes are on the crystal's structure and ground state.", "r²SCAN puts Cu's and Ag's filled d levels too high, so such a compound's gap is typically 0.6 to 1.1 eV too narrow, and can close."], "values": {"largest_longitudinal_e_C_per_m2": 0.29, "largest_longitudinal_d_pC_per_N": 4.8, "largest_shear_d_pC_per_N": 8.9, "size_of_hydrostatic_d_pC_per_N": 0.0, "largest_longitudinal_g_mV_m_per_N": 71.2, "largest_thickness_coupling_k2_percent": 1.2, "largest_shear_thickness_coupling_k2_percent": 3.5, "largest_clamped_film_e31f_C_per_m2": 0.27, "largest_harvesting_figure_GPa": 1.1, "e_C_per_m2": {"e14": -0.26, "e36": -0.22}, "d_pC_per_N": {"d14": -8.9, "d36": -6.9}, "elastic_constants_GPa": {"C11": 82.8, "C12": 56.0, "C13": 55.2, "C33": 74.4, "C44": 29.6, "C66": 31.9}}, "structure": {"cell": {"a": 5.737, "c": 10.746}, "sites": [["Ag", "2a", 0, 0, 0], ["Mg", "4d", 0, 0.5, 0.25], ["Ga", "2b", 0, 0, 0.5], ["S", "8i", 0.2286, 0.2286, 0.3763]], "relaxed_in": "r²SCAN", "starting_structure": "a calculated one from the Alexandria database"}, "ground_state": {"method": "r²SCAN", "program": "dft", "energy_above_hull_meV_per_atom": 12, "magnetic_order": "none"}, "notes_on_the_results": {"notes": ["The longitudinal e is largest in size along (x, y, z) = (0.58, 0.58, 0.58), at −0.29 C/m². Of that, +0.57 comes from the electrons with the atoms held, and −0.86 from the atoms' shifts.", "A plate's most nearly longitudinal thickness vibration has a coupling k² of up to 1.2%, with the plate's normal along (x, y, z) = (0.57, 0.57, 0.59). Along it, the static permittivity with the cell held is 7.3, and the stiffness against stretching is 104 GPa. A shear thickness vibration's k² is up to 3.5%, with the normal along the lattice's [110].", "In a film that its substrate holds in the plane, the transverse coefficient e₃₁,f, which is the charge on its faces for a stretch in the plane, is up to 0.27 C/m² in size, with the film's normal along (x, y, z) = (0.57, 0.57, 0.60). The harvesting figure e₃₁,f²/ε is up to 1.1 GPa, with the normal along (x, y, z) = (0.57, 0.57, 0.60), where the film's relative permittivity is 7.4.", "In size, the largest longitudinal d is 4.8 pC/N, along (x, y, z) = (0.58, 0.58, 0.58). The largest voltage coefficient g of a plate with electrodes on its faces, which is d over the free crystal's permittivity, both along its normal, is 71.2 mV m/N, along (x, y, z) = (0.58, 0.58, 0.58). The largest shear coefficient of any cut is 8.9 pC/N in size, with the field along a, and the shear in the plane normal to the field. The crystal isn't polar, so an equal pressure on all sides gives no polarisation."]}, "run_times": {"this_property": ["r²SCAN DFPT Γ-point phonons, permittivity and Born charges with their ground state (8 atoms, 5×5×5 k-mesh, 6×6×6 k-mesh for the field's response in a reduced basis): 2.3 min on 16 vCPUs (AMD EPYC).", "r²SCAN single point with Berry-phase polarisation, 5 runs (8 atoms, 5×5×5 k-mesh): 11 to 17 s each on 4 vCPUs (AMD EPYC), summing to 73 s.", "Together these used 42 vCPU-minutes."]}}